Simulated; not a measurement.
{"formula": "TiRhPd2", "space_group": "P4/mmm", "property": "electric field gradients and quadrupole couplings", "method": {"name": "r²SCAN", "program": "our DFT code", "known_error": "In our tests on 74 crystals, 83 quadrupole couplings of various elements lay typically 10% from the measured ones, and within 25% four times in five, though small ones can be far off."}, "notes": ["The gradients are for atoms at rest. Vzz is the tensor's principal value of largest size. A coupling is the size of eQVzz/h, for the isotope's tabulated quadrupole moment Q (Stone, IAEA, INDC(NDS)-0833, 2021).", "The gradient at Pd is what is left of large parts that cancel. In our repeats of gradients over 0.3 × 10²¹ V/m² that passed our other checks, our DFT code's and VASP's sizes differed by over a quarter at 3 of 36 sites of Pd and 12 of 55 of Pt."], "caution": "Some of these results are doubtful; see the notes after them.", "structure": {"cell": {"a": 3.831, "c": 3.942}, "sites": [["Ti", "1a", 0, 0, 0], ["Rh", "1c", 0.5, 0.5, 0], ["Pd", "2e", 0, 0.5, 0.5]], "relaxed_in": "r²SCAN", "starting_structure": "a calculated one from the Alexandria database"}, "values": {"sites": {"Ti": {"Vzz_1e21_V_per_m2": 0.65, "asymmetry": 0.0, "Vzz_axis": "along c", "isotope": "49Ti", "quadrupole_coupling_size_MHz": 3.91, "highest_NQR_line_MHz": 0.837}, "Rh": {"Vzz_1e21_V_per_m2": -4.77, "asymmetry": 0.0}, "Pd": {"Vzz_1e21_V_per_m2": -5.16, "asymmetry": 0.22, "isotope": "105Pd", "quadrupole_coupling_size_MHz": 82.3, "highest_NQR_line_MHz": 24.5}}}, "ground_state": {"method": "r²SCAN", "program": "our DFT code", "energy_above_hull_meV_per_atom": 36, "magnetic_order": "none"}, "notes_on_the_results": {"notes": ["At Rh and Pd, a coarser mesh of k-points may change the gradient by up to a quarter, or by 0.04 × 10²¹ V/m² where it is small."]}, "run_times": {"this_property": ["Our DFT code, r²SCAN single point with electric field gradients (4 atoms, 17,100 k-points): 17 s on 16 vCPUs (AMD EPYC).", "Our DFT code, r²SCAN single point with electric field gradients (4 atoms, 6,750 k-points): 28 s on 4 vCPUs (AMD EPYC).", "Together these used 6.4 vCPU-minutes."]}}